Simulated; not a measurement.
{"formula": "Th2IrCl2", "space_group": "C2/m", "property": "relaxed structure and formation energy", "method": {"name": "r²SCAN+rVV10", "program": "our DFT code", "known_error": "On layered crystals in our tests, it missed measured formation enthalpies by 0.08 eV per atom and volumes by 1.9% on average. Its competing phases and elements may have used any of our builds. Put on one zero, their energies agreed within 0.13 meV per atom in nine of ten, but about one magnetic run in fifty ended in another state."}, "notes": ["A learned potential took the relaxation's first steps, and DFT finished it. No distortion of lower symmetry was looked for, except any that an order of spins or orbitals brings, so the crystal may be unstable against one.", "The values with spin–orbit coupling rest on a further run, with no atom moved. All the others leave it out. In our tests on ThN and ThTe, the coupling raised the formation energy by 0.01 eV per atom in our DFT code, but by 0.06 and 0.03 in VASP.", "The hull is built from a list of measured and predicted phases of these elements, in the same method. Most of those were relaxed by a learned potential and then loosely by DFT, which in a few left the potential's cell as it was.", "In our tests the cohesive energies of 22 transition metals missed by 0.4 eV per atom on average, and a compound carries its elements' errors in proportion.", "In our tests the cohesive energies of Th to Cm missed by up to 1 eV per atom.", "The states at the Fermi level are averaged over about 0.1 eV.", "The formation energy is relative to fcc Th, fcc Ir and Cl₂ molecules.", "Thorium has no stable isotope, so this crystal is radioactive."], "caution": "Some of these results are doubtful; see the notes after them.", "structure": {"cell": {"a": 7.263, "b": 4.02, "c": 10.816, "beta": 116.78}, "sites": [["Th", "4i", 0.232, 0, 0.8365], ["Ir", "2a", 0, 0, 0], ["Cl", "4i", 0.5656, 0, 0.3555]], "relaxed_in": "r²SCAN+rVV10", "before_relaxation": {"source": "a calculated one from the Alexandria database", "space_group": "C2/m", "cell": {"a": 7.178, "b": 4.127, "c": 11.354, "beta": 103.55}, "sites": [["Th", "4i", 0.2814, 0, 0.857], ["Ir", "2a", 0, 0, 0], ["Cl", "4i", 0.4478, 0, 0.3121]]}}, "values": {"formation_energy_eV_per_atom": -1.755, "energy_above_hull_meV_per_atom": 0, "cohesive_energy_eV_per_atom": 6.34, "band_gap_eV": 0.0, "states_at_fermi_level_per_eV_per_atom": 0.66, "unenhanced_sommerfeld_coefficient_mJ_per_K2_per_mol_of_atoms": 1.57, "density_g_per_cm3": 8.57, "volume_Å3_per_atom": 28.19, "magnetic_order": "none", "formation_energy_with_spin_orbit_eV_per_atom": -1.741, "band_gap_with_spin_orbit_eV": 0.0, "states_at_fermi_level_with_spin_orbit_per_eV_per_atom": 0.7, "dimensions_of_bonding": 2, "is_polar": false, "nearest_neighbours_Å": {"Th–Ir": 2.8, "Th–Cl": 3.0}, "neighbours": {"Th": "3 Ir (2 at 2.80 and 1 at 2.94 Å) and 3 Cl (2 at 3.00 and 1 at 3.04 Å)", "Ir": "6 Th (4 at 2.80 and 2 at 2.94 Å) [octahedron]", "Cl": "3 Th (2 at 3.00 and 1 at 3.04 Å)"}, "shortest_distances_of_other_pairs_Å": {"Th–Th": 3.91}, "lowest_mixture_of_other_formulas": [{"formula": "ThCl4", "space_group": "I4_1/a", "share_of_atoms": 0.5, "formation_energy_eV_per_atom": -2.589, "structure_is_from": "the Materials Project"}, {"formula": "ThIr", "space_group": "Cmcm", "share_of_atoms": 0.25, "formation_energy_eV_per_atom": -1.051, "structure_is_from": "the Materials Project"}, {"formula": "Th7Ir3", "space_group": "P6_3mc", "share_of_atoms": 0.25, "formation_energy_eV_per_atom": -0.675, "structure_is_from": "the Materials Project"}], "energy_above_that_mixture_meV_per_atom": -29}, "notes_on_the_results": {"notes": ["The crystal's relaxation moved far from the starting structure.", "Through its 3 Cl, Th shares corners with 6 Th (Th–Cl–Th 84 to 87°). That count leaves out Ir.", "The strongest bonds, judged by their lengths, form layers, and the shortest contact between those is Cl–Cl at 3.66 Å.", "Another structure of this formula, one built by analogy with a form of Th₂IrBr₂, in space group R-3m, lies 1 meV per atom above the crystal, which counts as a tie, and has nearly the same volume.", "No lower state came from starting with parallel or opposed spins."]}, "run_times": {"relaxation_and_ground_state": ["The learned potential PET-MAD, first guess at the structure, which DFT may not use (5 atoms): 14 s on 4 vCPUs (Intel Xeon).", "Our DFT code, r²SCAN+rVV10 single point, 10 runs (5 atoms): from 11 s (243 k-points, light settings) to 26 s (243 k-points, spin-polarised, light settings) on 4 vCPUs (Intel Xeon), summing to 2.9 min.", "Our DFT code, r²SCAN+rVV10 single point, 8 runs (10 atoms, spin-polarised, light settings): from 13 s (150 k-points) to 24 s (120 k-points) on 16 vCPUs (Intel Xeon), summing to 2.5 min.", "Our DFT code, r²SCAN+rVV10 relaxation, 4 runs (5 atoms): from 23 s (288 k-points, 11 steps) to 2.0 min (243 k-points, spin-polarised, 16 steps) on 16 vCPUs (Intel Xeon), summing to 4.6 min.", "Our DFT code, r²SCAN+rVV10 single point with band energies (5 atoms, 300 k-points, bands at 422 k-points): 14 s on 16 vCPUs (Intel Xeon).", "Our DFT code, r²SCAN+rVV10 single point with density of states (5 atoms, 144 k-points, 1,152-point k-mesh for the density of states): 9 s on 16 vCPUs (Intel Xeon).", "Our DFT code, r²SCAN+rVV10+SOC single point with density of states (5 atoms, 144 k-points, 1,152-point k-mesh for the density of states): 38 s on 16 vCPUs (Intel Xeon).", "Together these used 2.4 vCPU-hours."]}}